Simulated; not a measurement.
{"formula": "C3H12N12O2", "space_group": "P-1", "property": "spin–orbit splittings at the band edges", "method": {"name": "r²SCAN with spin–orbit coupling", "program": "dft", "known_error": "In our tests on 11 semiconductors with no atom heavier than tellurium, r²SCAN's split-off energies were typically 5% under the measured ones (in Carrier and Wei, arXiv:cond-mat/0403409), while its gaps are usually too narrow, and its spin splittings have had only one test against measurement (Sakano et al., arXiv:1205.3005)."}, "notes": ["The bands, and so the gap, were made self-consistent with spin–orbit coupling, with no atom moved.", "The crystal has an inversion, which with time reversal keeps every level twofold, so no band's spins are split.", "Coordinates of k are in the reciprocal axes of the conventional cell.", "The remaining notes are on the crystal's structure and ground state.", "In a crystal of molecules, the gap in r²SCAN+rVV10 was typically 35 to 45% narrower than by G₀W₀ in our tests."], "structure": {"cell": {"a": 6.708, "b": 7.832, "c": 10.4, "alpha": 102.53, "beta": 104.51, "gamma": 100.92}, "sites": [["C", "2i", 0.0343, 0.4931, 0.1843], ["C", "2i", 0.1746, 0.7158, 0.5054], ["C", "2i", 0.269, 0.0362, 0.6593], ["H", "2i", 0.0063, 0.6608, 0.4469], ["H", "2i", 0.0544, 0.746, 0.7725], ["H", "2i", 0.1861, 0.3732, 0.876], ["H", "2i", 0.2046, 0.7886, 0.0553], ["H", "2i", 0.2085, 0.6806, 0.603], ["H", "2i", 0.2085, 0.8711, 0.217], ["H", "2i", 0.2623, 0.2147, 0.1638], ["H", "2i", 0.2735, 0.6649, 0.4457], ["H", "2i", 0.3172, 0.2838, 0.335], ["H", "2i", 0.3404, 0.599, 0.1928], ["H", "2i", 0.3677, 0.4895, 0.7394], ["H", "2i", 0.4368, 0.6545, 0.8839], ["O", "2i", 0.2697, 0.0256, 0.9861], ["O", "2i", 0.4154, 0.2463, 0.9157], ["N", "2i", 0.0727, 0.3539, 0.232], ["N", "2i", 0.1411, 0.7643, 0.1305], ["N", "2i", 0.16, 0.4809, 0.8412], ["N", "2i", 0.1878, 0.6082, 0.162], ["N", "2i", 0.2299, 0.9113, 0.5369], ["N", "2i", 0.2325, 0.9741, 0.7657], ["N", "2i", 0.2739, 0.3197, 0.2456], ["N", "2i", 0.2608, -0.0024, 0.4428], ["N", "2i", 0.3085, 0.0863, 0.8911], ["N", "2i", 0.3135, 0.581, 0.7981], ["N", "2i", 0.3173, 0.1688, 0.5054], ["N", "2i", 0.3259, 0.2, 0.6397]], "relaxed_in": "r²SCAN+rVV10", "starting_structure": "a measured one from the Crystallography Open Database"}, "values": {"r²SCAN_gap_without_the_coupling_eV": 3.43, "r²SCAN_gap_with_the_coupling_eV": 3.43, "valence_top_at": "near k = (0.33, 0, −0.33)", "conduction_bottom_at": "zone-boundary point k = (0.5, −0.5, 0)", "valence_spin_splitting_meV": 0, "valence_spin_splitting_coefficient_α_eV_Å": 0, "conduction_spin_splitting_meV": 0, "conduction_spin_splitting_coefficient_α_eV_Å": 0}, "ground_state": {"method": "r²SCAN+rVV10", "program": "dft", "energy_above_hull_meV_per_atom": 367, "magnetic_order": "none"}, "notes_on_the_results": {"notes": ["Without the coupling, neither edge is a threefold level that lies clear of the other bands, so no split-off energy is given.", "The remaining notes are on the crystal's structure and ground state.", "Its volume ends 5% smaller than in the measured structure from which it began. The calculation leaves out thermal and zero-point expansion."]}, "run_times": {"this_property": ["r²SCAN single point (58 atoms, 24 k-points): 14 s on 4 vCPUs (AMD EPYC 9R45).", "r²SCAN single point (58 atoms, 84 k-points): 23 s on 16 vCPUs (Intel Xeon).", "r²SCAN single point with band energies, 3 runs (58 atoms, 24 k-points): from 16 s (bands at 30 k-points) to 39 s (bands at 108 k-points) on 16 vCPUs (Intel Xeon), summing to 88 s.", "r²SCAN+SOC single point with band energies (58 atoms, 24 k-points, with a search for the band edges over many further k-points): 33 s on 16 vCPUs (Intel Xeon).", "Together these used 39 vCPU-minutes."]}}